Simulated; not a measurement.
{"formula": "SrNiSiN", "space_group": "P4/nmm", "property": "electric field gradients and quadrupole couplings", "method": {"name": "r²SCAN", "program": "our DFT code", "known_error": "In our tests on 74 crystals, 83 quadrupole couplings of various elements lay typically 10% from the measured ones, and within 25% four times in five, though small ones can be far off."}, "notes": ["The gradients are for atoms at rest. Vzz is the tensor's principal value of largest size. A coupling is the size of eQVzz/h, for the isotope's tabulated quadrupole moment Q (Stone, IAEA, INDC(NDS)-0833, 2021).", "The gradient at Ni is less sure than the known error says. In our repeats of gradients over 0.3 × 10²¹ V/m² that passed our other checks, our DFT code's and VASP's sizes differed by over a quarter at 17 of 48 sites of Ni and 12 of 44 of Ir, against 4% of all others."], "caution": "Some of these results are doubtful; see the notes after them.", "structure": {"origin_choice": 2, "cell": {"a": 3.77, "c": 8.712}, "sites": [["Sr", "2c", 0.25, 0.25, 0.3529], ["Ni", "2a", 0.75, 0.25, 0], ["Si", "2c", 0.25, 0.25, 0.847], ["N", "2c", 0.25, 0.25, 0.6532]], "relaxed_in": "r²SCAN", "starting_structure": "a calculated one from the Alexandria database"}, "values": {"sites": {"Sr": {"Vzz_1e21_V_per_m2": 4.74, "asymmetry": 0.0, "isotope": "87Sr", "quadrupole_coupling_size_MHz": 35.0, "highest_NQR_line_MHz": 5.83}, "Ni": {"Vzz_1e21_V_per_m2": -3.09, "asymmetry": 0.0, "isotope": "61Ni", "quadrupole_coupling_size_MHz": 12.1, "highest_NQR_line_MHz": 6.06}, "Si": {"Vzz_1e21_V_per_m2": -5.77, "asymmetry": 0.0}, "N": {"Vzz_1e21_V_per_m2": -0.62, "asymmetry": 0.0, "Vzz_axis": "along c (towards a neighbouring Si)", "isotope": "14N", "quadrupole_coupling_size_MHz": 0.307, "highest_NQR_line_MHz": 0.23}}}, "ground_state": {"method": "r²SCAN", "program": "our DFT code", "energy_above_hull_meV_per_atom": 42, "magnetic_order": "none"}, "notes_on_the_results": {"notes": ["By Löwdin's projections, N's p orbital along the axis of Vzz holds 1.42 electrons, and the two across it 1.43 each on average. These counts move charge from anions to cations, so they compare only between sites with like neighbours, and to about 0.03 electron. In our tests an imbalance of under 0.2 electron followed the gradient poorly.", "At Sr, Ni and Si, a coarser mesh of k-points may change the gradient by up to a quarter, or by 0.04 × 10²¹ V/m² where it is small."]}, "run_times": {"this_property": ["Our DFT code, r²SCAN single point with electric field gradients (8 atoms, 3,240 k-points): 13 s on 16 vCPUs (AMD EPYC).", "Our DFT code, r²SCAN single point with electric field gradients (8 atoms, 1,440 k-points): 21 s on 4 vCPUs (AMD EPYC).", "Our DFT code, r²SCAN single point (8 atoms, 726 k-points): 16 s on 4 vCPUs (AMD EPYC).", "Together these used 5.9 vCPU-minutes."]}}